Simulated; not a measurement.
{"formula": "AgGaSiS4", "space_group": "I-4", "property": "point defect", "of": {"defect": "S vacancy"}, "method": {"name": "HSE06 supercell at one k-point, with the atoms held where r²SCAN left them after a search in PBEsol, and corrected for its size", "program": "VASP 6.6.1, with our DFT code for the band gap and the permittivities, and pydefect 0.10.1 for the correction", "known_error": "Seven anion vacancies' levels were 0.5 eV from measured ones on average."}, "notes": ["Charges from +2 to −2 were calculated, in a supercell of 56 atoms whose images lie 11.5 Å apart. There, at one mean-value k-point, away from Γ, VASP relaxed 14 defect structures with PBEsol, and then, with r²SCAN, the best at each charge that the defect held. A relaxation stops, often at its first step in the second functional, once it is predicted to gain under 4 meV more in the first or 8 meV in the second, and that gain is counted. One that runs out of steps may have up to 50 meV left. The size correction (after Kumagai and Oba) uses a static permittivity of 8.1 to 8.2 by axis.", "VASP then ran HSE06 on six of the defect's structures and on the perfect cell, with the atoms held. Those are the states that were stable in r²SCAN or might become so, and the hybrid hasn't tested any other charge. The valence-band top is the perfect cell's highest level, moved by r²SCAN's step from its k-point to the true top, and the gap of 3.6 eV is HSE06's by our DFT code.", "Only the nearest neighbours are listed, so longer bonds may be left out.", "The remaining notes are on the crystal's structure and ground state.", "r²SCAN puts Cu's and Ag's filled d levels too high, so such a compound's gap is typically 0.6 to 1.1 eV too narrow, and can close."], "caution": "Some of these results are doubtful; see the notes after them.", "values": {"host_band_gap_eV": 3.56, "stable_charges": [2, 0, -1, -2], "transition_levels": [{"charges": "+2/0", "above_valence_band_eV": 0.96, "below_conduction_band_eV": 2.59}, {"charges": "0/-1", "above_valence_band_eV": 2.22, "below_conduction_band_eV": 1.34}, {"charges": "-1/-2", "above_valence_band_eV": 2.84, "below_conduction_band_eV": 0.71}]}, "structure": {"cell": {"a": 5.735, "c": 9.425}, "sites": [["Ag", "2a", 0, 0, 0], ["Ga", "2b", 0, 0, 0.5], ["Si", "2c", 0, 0.5, 0.25], ["S", "8g", 0.2093, 0.253, 0.3617]], "relaxed_in": "r²SCAN", "starting_structure": "a calculated one from the Alexandria database"}, "ground_state": {"method": "r²SCAN", "program": "our DFT code", "energy_above_hull_meV_per_atom": 0, "magnetic_order": "none"}, "notes_on_the_results": {"notes": ["As the Fermi level rises through the gap, the defect's charge goes from +2 to 0, then −1, then −2. (+2/0) lies 0.96 eV above the valence-band top and 2.59 eV below the conduction-band bottom. It takes more than one electron at once (negative U), and there the charge +1 lies 0.40 eV higher. (0/−1) lies 2.22 eV above the valence-band top and 1.34 eV below the conduction-band bottom. (−1/−2) lies 2.84 eV above the valence-band top and 0.71 eV below the conduction-band bottom.", "Counting from the valence-band top, the study from r²SCAN's energies, in the same gap, has (+2/0) at 0.88 eV; (0/−1) at 2.21 eV; (−1/−2) at 2.85 eV.", "At a charge of +2, its nearest Si (at first 2.13 Å away) moves about 0.9 Å outwards, its nearest Ga (at first 2.29 Å away) moves about 0.9 Å outwards, and its nearest Ag (at first 2.55 Å away) moves about 0.6 Å outwards. At a charge of 0, one Ag atom nearby moves 1.6 Å towards the site, and then has 1 Si at 2.51 Å, 1 Ga at 2.62 Å and 1 S at 2.70 Å. At a charge of −1, with one unpaired electron and 62% of the atoms' spin on one Ga, one Ag and one Si, one Ag atom nearby moves 1.6 Å towards the site, and then has 1 Si at 2.49 Å, 1 Ga at 2.57 Å and 1 S at 2.70 Å. At a charge of −2, one Ag atom nearby moves 1.5 Å towards the site, and then has 1 Si at 2.46 Å, 1 Ga at 2.52 Å and 1 S at 2.78 Å.", "HSE06 often makes so wide a gap too narrow, by a few tenths of an eV or, in the widest, by over 2 eV, so levels may lie further from one edge or both than is given, and one just inside the true gap may be missed."]}, "run_times": {"this_property": ["Our DFT code, r²SCAN single point (7 atoms, 4×4×4 k-mesh): 6 s on 4 vCPUs (AMD EPYC).", "Our DFT code, HSE06 single point with band energies (7 atoms, 4×4×4 k-mesh, bands at 3 k-points): 27 s on 16 vCPUs (AMD EPYC).", "Our DFT code, r²SCAN single point with band energies (7 atoms, 5×5×5 k-mesh, bands at 4 k-points): 7 s on 4 vCPUs (AMD EPYC).", "Our DFT code, r²SCAN DFPT Γ-point phonons, permittivity and Born charges with their ground state (7 atoms, 4×4×4 k-mesh, further k-points of its own for the field's response): 15 s on 16 vCPUs (AMD EPYC).", "pydefect, finite-size charge corrections, 28 runs: 2 to 4 s each on 4 vCPUs, summing to 66 s.", "Its runs, timed or not, include those on the perfect crystal, and the semilocal search for the defect's structures."]}}